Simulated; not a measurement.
{"fragment": "Ru(cyclo[CCHCHCHCHCH])(chd)", "formula": "RuC12H13", "covered_by": "CO*, 12 in the cell, or 7.5 a nm²", "abbreviations": {"chd": "1,3-cyclohexadiene, C6H8"}, "face": "Ru(0001)", "about": "Part of a network of reactions for the thermal atomic layer deposition of Ru on itself. The slab was cut from the crystal at rev-vdW-DF2's lattice (a = 2.711, c = 4.276 Å), and is 6.4 Å thick, with its lowest 50% of atoms held. In rev-vdW-DF2's tests of this slab with Cl, CO and an adatom, a finer k-mesh than the energies' moved an energy of adsorption by up to 0.01 eV (0.5%), a wider cell (where the site was the same) by 0.01 eV (0.6%), and more held layers by 0.07 eV (3.3%), where the percentages are of those energies' mean size.", "method": "Plane-wave PAW DFT in our DFT code. rev-vdW-DF2 made the structures and vibrations, from starts that learned potentials proposed, and r²SCAN+rVV10, optB88-vdW and RPBE are single points on those structures. optB88-vdW is close kin to rev-vdW-DF2, so their agreement shows little. RPBE has no dispersion, so it binds large fragments too weakly, to the slab and to each other. A star marks what is adsorbed. Energies are electronic, with no zero-point energy unless they say so. PET-MAD ran with D3 dispersion. The slab is Ru100, with its lowest 50 atoms held, in a cell of 1.59 nm² by 25 Å, with a dipole correction. Its k-mesh is 2×2 shifted for structures and 3×3 shifted for energies, which are extrapolated from a Gaussian smearing of 0.2 eV. Each energy had a search for lower electronic states. rev-vdW-DF2's also tested for a magnet, and the other methods have spin only where it found one. In a bond or a structure the slab's atoms are marked (s) and the layer's (l), and z is from the slab's highest atom under the layer alone. Atoms count as bonded within 1.22 times the sum of their covalent radii plus 0.1 Å, and hollows of different stacking aren't told apart. Wavenumbers are with the slab held still, so by the reduced mass the stretch of a bond to one of its atoms is too low, by up to about half where that atom is much the lighter. The layer is held still too, so the stretch of a heavy atom's bond to one of its light atoms can be several times too low. The layer's copies are spectators, and whatever the equation names is added to them. Every structure has that same count, which stay whole on the slab but are arranged anew, and its energy is taken against the layer alone, as its own search arranged it, which needn't be the lowest way. What is added can squeeze the spectators into the rest of a small cell, which can cost more than on a wide face at this coverage. Only a metal atom that is added, bare or in a complex, may bond to spectators, and not if one of its ligands is their like. Any other bond to one counts as another species, and so as another step. Whether such a layer would form, or last at a process's temperature, isn't tested here.", "the_layer_alone_in_rev-vdW-DF2": {"copies_by_their_bonds": {"C to 1 Ru": 9, "C to 3 Ru": 3}}, "known_errors": ["Against 9 binding energies of H, O and small molecules on Ru, Rh and Ir, derived from measurements, the mean absolute error was 0.33 eV (29% of the mean size) in rev-vdW-DF2, 0.49 (43%) in r²SCAN+rVV10, 0.33 (29%) in optB88-vdW and 0.29 (25%) in RPBE. In rev-vdW-DF2, all of them were too strong. RPBE's error is mostly that of NH₃ and two alkanes, which it binds too weakly or not at all. In rev-vdW-DF2, 7 differences between them of over 0.2 eV (0.61 on average) were 25% off, and 100% had the right sign. So rev-vdW-DF2 missed our pass mark (0.2 eV and 25%, with differences under 50% off and 85% right in sign). Trends between faces are barely tested. No measured case had a halogen, a precursor or a large ligand, or was on Mo or a compound.", "In all 26 whole reactions that were checked against tabulated enthalpies (of metal halides, carbonyls and RuO₄), all four methods put the way from the gaseous precursor to the film too far uphill, by a mean 1.6 to 1.9 eV a molecule (47% to 57% of the mean size). Their spread doesn't show this error, and how it's shared among the steps is unknown.", "That check is of clean faces. Among spectators only two values were checked, water's binding among O on Ru and CO's barrier to burning among O on Rh (with 0.44 of a layer, against the measured 0.5), and the mean absolute error was 0.18 eV (20% of the mean size) in rev-vdW-DF2, 0.33 (37%) in r²SCAN+rVV10, 0.18 (21%) in optB88-vdW and 0.27 (30%) in RPBE. These are too few for a pass.", "A lower arrangement may exist. A fragment that is no step's reactant has seldom had such a start.", "Of 161 random states and tops on covered faces, a search twice as long from another seed found one lower by over 0.1 eV for 29 (18%), by 1.12 eV at most, and only a higher one for 25. It found one for 1 of the 2 that had none.", "In 14 random cases with no spin in the narrower cells, VASP's r²SCAN+rVV10 gave the saddles' heights over their two ends within 0.008 eV of this program's on average (1.0% of their mean size), and 0.04 eV at worst."], "search": "The learned potential PET-MAD relaxed 73 starts, and then 32 changes to the lowest. Some were set aside, as it broke up (3 starts). Another learned potential relaxed the lowest again. DFT relaxed 4 of the proposed structures.", "reaction": "Ru(solid) + 12 CH4(g) → Ru(cyclo[CCHCHCHCHCH])(chd)* + 17.5 H2(g)", "its_energy_eV": {"covered": {"rev-vdW-DF2": 10.7, "r²SCAN+rVV10": 12.07, "optB88-vdW": 10.89, "RPBE": 16.55, "range": "5.85 eV, 47% of their mean size (1.37 eV without RPBE)", "signs": "agree"}, "clean": {"rev-vdW-DF2": 10.14, "r²SCAN+rVV10": 11.42, "optB88-vdW": 10.21, "RPBE": 14.26}}, "rise_from_the_clean_face_eV": {"rev-vdW-DF2": 0.55, "r²SCAN+rVV10": 0.65, "optB88-vdW": 0.69, "RPBE": 2.3, "range": "1.75 eV, 167% of their mean size (0.14 eV without RPBE)", "signs": "agree"}, "in_rev-vdW-DF2": {"bonded": "Ru to 3 Ru; C to 1 Ru (×6)", "bonded_on_the_clean_face": "Ru to 3 Ru; C to 1 Ru (×6)", "bonds_to_the_slab_Å": {"Ru1–Ru(s)": [2.48, 2.79, 3.15], "C16–Ru(s)": [2.29], "C17–Ru(s)": [2.16], "C19–Ru(s)": [2.46], "C21–Ru(s)": [2.24], "C23–Ru(s)": [2.33], "C25–Ru(s)": [2.2]}, "own_bonds_Å": {"Ru1–C2": 2.17, "Ru1–C4": 2.18, "C2–C4": 1.42, "Ru1–C6": 2.2, "C4–C6": 1.43, "C6–C8": 1.51, "C8–C11": 1.54, "Ru1–C14": 2.19, "C2–C14": 1.43, "C11–C14": 1.51, "Ru1–C16": 2.07, "C16–C17": 1.46, "C17–C19": 1.43, "C19–C21": 1.44, "C21–C23": 1.45, "C16–C25": 1.47, "C23–C25": 1.43}, "bader_charge_e": 0.22, "bader_charges_e": {"Ru1": 0.47, "C2": -0.11, "C4": -0.1, "C6": -0.1, "C8": 0.05, "C11": 0.05, "C14": -0.1, "C16": -0.23, "C17": -0.12, "C19": -0.1, "C21": -0.11, "C23": -0.11, "C25": -0.12}, "work_function_eV": {"the_layer_alone": 6.45, "with_it": 5.65}, "wavenumbers_cm-1": "54 67 88 109 113 128 141 192 218 238 265 286 301 338 347 363 399 461 498 521 524 564 581 589 641 769 799 808 832 841 847 849 874 877 907 914 926 929 958 972 981 996 1000 1005 1067 1103 1106 1125 1128 1157 1207 1212 1243 1299 1301 1318 1340 1354 1386 1387 1410 1418 1423 1440 1448 2914 2926 2967 2983 3057 3061 3065 3067 3085 3106 3122 3131 3145", "to_the_nearest_spectators_Å": ["H3–O(l) 2.04", "H20–O(l) 2.21", "H18–O(l) 2.21"], "structure_Å": "Ru1 0.00 0.00 2.16; C2 0.52 1.21 3.90; H3 0.94 2.20 3.75; C4 -0.88 0.99 3.90; H5 -1.58 1.81 3.77; C6 -1.27 -0.39 3.92; H7 -2.31 -0.61 3.70; C8 -0.56 -1.34 4.86; H9 -0.99 -1.20 5.87; H10 -0.80 -2.39 4.59; C11 0.96 -1.11 4.85; H12 1.50 -2.02 4.58; H13 1.33 -0.84 5.86; C14 1.32 0.02 3.92; H15 2.39 0.14 3.70; C16 0.28 -2.03 1.87; C17 -0.87 -2.93 2.04; H18 -1.81 -2.52 2.40; C19 -0.71 -4.35 2.09; H20 -1.56 -4.94 2.43; C21 0.58 -4.98 2.07; H22 0.69 -5.96 2.55; C23 1.73 -4.09 2.09; H24 2.69 -4.49 2.45; C25 1.58 -2.67 2.04; H26 2.41 -2.06 2.38; Ru(s) 0.40 -0.89 -0.11; Ru(s) -0.92 1.41 -0.06; Ru(s) 1.74 1.39 -0.06; Ru(s) -0.96 -3.25 -0.09; Ru(s) 0.42 -5.53 -0.09; Ru(s) 1.81 -3.24 -0.08; O(l) 1.87 3.71 2.73; O(l) -2.24 -7.04 2.55; O(l) -3.93 -1.96 2.66"}, "doubts": ["Some of these results are doubtful; see the notes after them."], "notes_on_the_results": {"doubts": ["Ru(cyclo[CCHCHCHCHCH])(chd)* has a ring that lies on the surface, and holds its Ru by only one carbon, so it's well on the way to splitting.", "Ru(cyclo[CCHCHCHCHCH])(chd)* on the clean face has a ring that lies on the slab, and holds its Ru by only one carbon, so it's well on the way to splitting."]}, "run_times": ["a search for a fragment's layers with the learned potential PET-MAD (162 atoms): 6,387 s on 16 vCPUs (Intel Xeon).", "anneals by molecular dynamics, and relaxations with a learned potential, and not DFT (124 atoms): 108 s on one shared H100.", "relaxations with a learned potential, and not DFT, 2 runs (124 to 150 atoms): 2 to 4 s each on one shared H100.", "rev-vdW-DF2 relaxation of a slab in our DFT code, 8 runs (124 to 150 atoms): 232 to 2,660 s each on 16 vCPUs (AMD EPYC, Intel Xeon).", "rev-vdW-DF2 single point on a slab in our DFT code, with a search for lower electronic states, 3 runs (124 to 150 atoms): 62 to 3,045 s each on 16 vCPUs (AMD EPYC, Intel Xeon).", "a search for a fragment's poses with the learned potential PET-MAD (126 atoms): 1,746 s on 16 vCPUs (AMD EPYC).", "a search for a fragment's poses among spectators with the learned potential PET-MAD (150 atoms): 958 s on 16 vCPUs (AMD EPYC).", "r²SCAN+rVV10 single point on a slab in our DFT code, with a search for lower electronic states, 2 runs (124 to 150 atoms): 342 to 423 s each on 16 vCPUs (AMD EPYC).", "optB88-vdW single point on a slab in our DFT code, with a search for lower electronic states, 2 runs (124 to 150 atoms): 107 to 168 s each on 16 vCPUs (AMD EPYC, Intel Xeon).", "RPBE single point on a slab in our DFT code, with a search for lower electronic states, 2 runs (124 to 150 atoms): 320 to 328 s each on 16 vCPUs (Intel Xeon).", "rev-vdW-DF2 force constants of an adsorbate by finite differences in our DFT code, 5 runs (150 atoms): 1,123 to 1,574 s each on 16 vCPUs (AMD EPYC, Intel Xeon)."]}